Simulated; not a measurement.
{"property": "capture of carriers at a defect's level", "host": "α-quartz SiO₂", "formula": "SiO2", "space_group": "P3_221", "defect": "Al on a site of Si next to C on a site of O", "symbol": "Al_Si–C_O", "level": "(+1/0)", "method": "Every value is calculated by DFT, and not measured, in our plane-wave PAW DFT code. Each is under its method's name: the screened hybrid HSE06; DD-r²SCAN, which is r²SCAN with a share of 1/ε∞ = 0.417 of unscreened exact exchange; the middle-range hybrid HISS; or plain r²SCAN, whose gap is too narrow. The cell has 144 sites, on r²SCAN's lattice, with one mean-value k-point and smooth cutoffs centred on 510 eV (HSE06 and HISS) and 540 eV (DD-r²SCAN and r²SCAN). Each charge's start came from a search of many sites, shapes and spins in r²SCAN and HSE06, on an earlier build. HSE06 relaxed those starts. To find two states that a downhill path joins, one charge's structure is then given the other charge and relaxed. Each method relaxed both states at those spins, and followed each along the line through the minima, with closed shells kept unpolarised. Lower electronic states were searched for at both minima's structures, and not at the other points. The points take a looser SCF tolerance than the default, which moved a test's energy by under 0.2 meV. Where the carrier leaves its orbital on the defect, the difference of the two curves is extended as a straight line. Levels have Kumagai and Oba's correction (Phys. Rev. B 89, 195205), and count from that method's own band edges. The ions beyond the cell are added, as a second vibration that a point charge displaces, to the relaxation energies, Huang–Rhys factors, light, barriers and cross-sections. Cross-sections follow Alkauskas, Yan and Van de Walle (Phys. Rev. B 90, 075202), on each method's anharmonic curves. All take HSE06's electron–phonon coupling with the bands within 26 meV of the edge, uncorrected for the cell's charge, and a point charge's Sommerfeld factor at HSE06's harmonic mean mass. That analysis is by our own code. There is no spin–orbit coupling, dispersion term, vibrational entropy or narrowing of the gap by vibrations.", "lab_check": {"result": "This kind missed most of the marks that were set before it was compared with measurements. Only its levels passed. The figures are HSE06's, mostly for Si, Ge and GaN, and no gate oxide or silicon nitride was checked.", "levels": "Passed in HSE06 and DD-r²SCAN, and missed in the other two. 55 of 57 were found, and missed by 0.13 eV on average (10% of the gap), and by up to 0.67. DD-r²SCAN's missed by 0.13, HISS's by 0.18 and r²SCAN's by 0.28. Differences within a host missed by 0.14 eV, which is 90% of their mean size, though those over 0.2 eV had the right sign in 93% of pairs. The only three in oxides (Ga₂O₃ and ZnO) were all about 0.4 eV too shallow (34 to 71% of their depth). HSE06's gaps of GaN and AlN are 8% too narrow, and the other hybrids' 5 to 16% too wide. Oxides' gaps may be further off.", "relaxation_energies": "Missed. 20 were too large by 0.17 eV on average (53% of the measured mean), as an offset and not a factor, and the other hybrids' were larger still. In GaN about 0.07 eV of that comes from how the measured ones are defined. Changes within a host were good to 28%, and those over 0.1 eV had the right sign in 96% of pairs. Ten phonon energies were 37% too low, largely as they leave out the ions beyond the cell.", "light": "Missed. All 16 energies were too low, by 0.45 eV on average (17%; DD-r²SCAN's missed by 12% and HISS's by 11%) and by up to 1.3 in ZnO, though changes over 0.2 eV within a host all had the right sign. Ten widths in GaN were within 11% on average, but their order was unreliable.", "cross_sections": "Missed badly. 30 of 44 got a value. The 16 that release under three times their relaxation energy were off by a median factor of 10, and by up to 10⁵. The other 14 were off by a median factor of about 6,000, and by up to 10¹⁰ or more, nearly all too low, as were all 7 at attractive centres.", "barriers": "Missed. The cross-sections' own had a value for only 11, which missed by 0.02 eV on average, or as much as their size. Of the 16 classical barriers on the curves, 8 were under 0.1 eV, and the rest were 0.12 to 2.3 eV. So a high barrier or a small cross-section here doesn't show that the real capture is slow."}, "known_error": "A random sample, of 69 levels of 25 defects, was repeated in HSE06 in a cell about twice as large, at one k-point. In gaps over 2 eV the levels moved by 0.3% of the gap on average, the relaxation energies by 1.5% of their mean and the barriers by 5% of theirs. In narrower gaps those were 1.3%, 7% and 27%, the last mostly in a few cases. Cross-sections typically moved under twofold, but at worst by over 10⁵ (in Ge). By the later, fuller set of those repeats, about one in nine distances between the minima, and one in seven Huang–Rhys factors, moved by 10% or more. Searching 26 crossings in all coordinates changed their barriers by about 20% of their mean, and lowered 5 by over 0.1 eV. In a small cell, VASP's HSE06 repeated 172 sums of the two relaxation energies to 0.3% of their mean in the wider gaps, and to 0.5% in the narrower. In one more it ended in another electronic state, and was 55% higher. A barrier that rests on an extended curve is rough. Searching 61 defects again, with three times the random moves, found a lower state at 7 of their 183 stable charges (4%).", "definitions": "Q is the mass-weighted distance along the straight line from the higher charge's minimum (x = 0) to the lower's (x = 1). A charge's relaxation energy is its energy at the other's structure above its own minimum. Its phonon energy is from the cell's curvature along Q about that minimum, and its Huang–Rhys factor counts the phonons in its relaxation. A barrier on the curves is the least classical energy at which the two states meet, with the carrier at its band's edge. Tunnelling or a crossing off the line can make a real activation energy far lower, and a repulsive centre's field adds to it. Marcus's is (released − λ)²/4λ, for the mean relaxation energy λ, where the two are within twofold. A capture is inverted if it releases more than the final charge's relaxation energy. Light's energies are vertical ones, between the level and that band's edge. They're given where they lie in the gap and both charges keep the carrier on the defect, and don't show that it glows. A width is at half height, for a Gaussian. It takes one vibration along the line for all those in the cell, and so is narrower than they would give wherever soft and stiff ones both take part. A cross-section is for direct capture by many phonons alone, into one final structure, and is the coefficient over √(3kT/m), with the density-of-states mass. It leaves out capture through excited or hydrogen-like states, other vibrations, Auger capture and light, so a real one can be far larger. The carrier is taken to be in its band, though many oxides trap holes by themselves. A host's atom between the sites, with an empty site beside it, has sometimes just swung aside by about 1 Å, with its bonds whole. A small v is a vacancy.", "notes_with_values_in_HSE06_unless_they_name_another_method": ["Some of these results are doubtful; see the notes after them."], "band_gap_eV": {"HSE06": 7.82, "DD-r²SCAN": 10.58, "HISS": 8.97, "r²SCAN": 6.61}, "level_above_valence_band_eV": {"HSE06": 3.64, "DD-r²SCAN": 5.14, "HISS": 4.27, "r²SCAN": 2.7}, "distance_between_the_minima_u½Å": {"HSE06": 1.82, "DD-r²SCAN": 1.85, "HISS": 1.83, "r²SCAN": 1.8}, "longest_move_of_an_atom_Å": {"HSE06": 0.17, "DD-r²SCAN": 0.17, "HISS": 0.17, "r²SCAN": 0.18}, "part_of_each_relaxation_energy_from_ions_beyond_the_cell_eV": 0.33, "states": [{"charge": 1, "net_spin_μB": 0, "structure_in_HSE06": "One Al lies between the sites, with 3 O at 1.67 to 1.94 Å and 1 C at 2.00 Å. One C lies 0.56 Å from a 2-fold site of O, with 1 O at 1.28 Å, 1 Si at 1.93 Å and 1 Al at 2.00 Å. A 4-fold site of Si is empty, 1.42 Å from the Al and 1.25 Å from the C. Those two atoms are 2.00 Å apart.", "relaxation_energy_eV": {"HSE06": 1.54, "DD-r²SCAN": 1.66, "HISS": 1.63, "r²SCAN": 1.47}, "phonon_energy_meV": {"HSE06": 55, "DD-r²SCAN": 57, "HISS": 57, "r²SCAN": 55}, "Huang_Rhys_factor": {"HSE06": 24.0, "DD-r²SCAN": 26.0, "HISS": 25.0, "r²SCAN": 23.0}}, {"charge": 0, "net_spin_μB": 1, "structure_in_HSE06": "One Al lies between the sites, with 3 O at 1.68 to 2.06 Å and 1 C at 1.92 Å. One C lies 0.45 Å from a 2-fold site of O, with 1 O at 1.40 Å, 1 Si at 1.82 Å and 1 Al at 1.92 Å. A 4-fold site of Si is empty, 1.30 Å from the Al and 1.37 Å from the C. Those two atoms are 1.92 Å apart.", "relaxation_energy_eV": {"HSE06": 1.51, "DD-r²SCAN": 1.61, "HISS": 1.59, "r²SCAN": 1.47}, "phonon_energy_meV": {"HSE06": 55, "DD-r²SCAN": 56, "HISS": 56, "r²SCAN": 55}, "Huang_Rhys_factor": {"HSE06": 24.0, "DD-r²SCAN": 25.0, "HISS": 25.0, "r²SCAN": 24.0}}], "electron_capture": {"reaction": "Al_Si–C_O(+1) + e⁻ → Al_Si–C_O(0)", "centre": "attractive", "energy_released_eV": {"HSE06": 4.18, "DD-r²SCAN": 5.44, "HISS": 4.7, "r²SCAN": 3.9}, "barrier_rests_on_an_extended_curve_in": "r²SCAN", "barrier_on_the_curves_eV": {"DD-r²SCAN": "over 2.5"}, "Marcus's_barrier_eV": {"HSE06": 1.15, "DD-r²SCAN": 2.21, "HISS": 1.48, "r²SCAN": 1.0}, "emitted_light_eV": {"HSE06": 2.66, "DD-r²SCAN": 3.83, "HISS": 3.11, "r²SCAN": 2.43}, "its_width_at_0_K_eV": {"HSE06": 0.75, "DD-r²SCAN": 0.77, "HISS": 0.77, "r²SCAN": 0.74}, "absorbed_light_that_frees_the_carrier_eV": {"HSE06": 5.72, "DD-r²SCAN": 7.1, "HISS": 6.33, "r²SCAN": 5.38}, "doubts_on_the_cross_section": "With the coupling at Al_Si–C_O(+1) instead, HSE06 gives 2.9e-23 cm². An attractive centre often captures much faster through its hydrogen-like states.", "direct_multiphonon_cross_section_at_300_K_cm²": {"HSE06": "under 1e-24", "DD-r²SCAN": "under 1e-24", "HISS": "under 1e-24", "r²SCAN": 3.8e-24}, "in_HSE06": {"coupling_eV_per_u½Å": 0.0013, "coupling_taken_at": "Al_Si–C_O(0)", "Sommerfeld_factor_at_300_K": 25.0}}, "hole_capture": {"reaction": "Al_Si–C_O(0) + h⁺ → Al_Si–C_O(+1)", "centre": "neutral", "energy_released_eV": {"HSE06": 3.64, "DD-r²SCAN": 5.14, "HISS": 4.27, "r²SCAN": 2.7}, "Marcus's_barrier_eV": {"HSE06": 0.73, "DD-r²SCAN": 1.88, "HISS": 1.1, "r²SCAN": 0.26}, "emitted_light_eV": {"HSE06": 2.1, "DD-r²SCAN": 3.48, "HISS": 2.64, "r²SCAN": 1.23}, "its_width_at_0_K_eV": {"HSE06": 0.77, "DD-r²SCAN": 0.8, "HISS": 0.79, "r²SCAN": 0.74}, "absorbed_light_that_frees_the_carrier_eV": {"HSE06": 5.16, "DD-r²SCAN": 6.75, "HISS": 5.86, "r²SCAN": 4.18}, "direct_multiphonon_cross_section_at_300_K_cm²": {"HSE06": 3.8e-22, "DD-r²SCAN": "under 1e-24", "HISS": 2.1e-24, "r²SCAN": 4.8e-19}, "in_HSE06": {"coupling_eV_per_u½Å": 0.011, "coupling_taken_at": "Al_Si–C_O(0)", "Sommerfeld_factor_at_300_K": 1.0, "coefficient_at_300_K_cm³_per_s": 2.1e-15, "cross_section_cm²": {"150 K": 1.7e-22, "450 K": 1.5e-21}, "its_activation_energy_near_300_K_eV": 0.06}}, "agreement_between_methods": {"the_level_lies": {"in the gap's lower half": "HSE06, DD-r²SCAN, HISS and r²SCAN"}, "the_lower_barrier_on_the_curves_is": {"the hole's": "HSE06, DD-r²SCAN, HISS and r²SCAN"}, "the_electron's_capture_is": {"inverted": "HSE06, DD-r²SCAN, HISS and r²SCAN"}, "the_hole's_capture_is": {"inverted": "HSE06, DD-r²SCAN, HISS and r²SCAN"}, "range_of_λ_among_the_hybrids_as_percent_of_its_mean": 7}, "atoms_in_HSE06": {"orbital_that_takes_the_carrier": "By Löwdin's projections at x = 0.5 and one k-point, which can make like atoms differ, it has 66% on C1 (mostly p) and 17% on O1 (mostly p), and 0% on the half of the atoms that is furthest from the defect.", "bonds_and_near_distances_that_change_most_Å_from_+1_to_0": ["O4–Al1 1.941 → 2.061", "O1–C1 1.276 → 1.396", "Si2–O1 1.741 → 1.635", "Si1–C1 1.928 → 1.823", "Al1–C1 2.000 → 1.922", "Si1–O5 1.596 → 1.623"], "columns": "atom | place at x = 0, in Å from the defect's middle | move to x = 1, in Å | moments at x = 0 and 1, in μB | Bader charges likewise", "nearest_atoms": ["Al1 | 0.98 -0.10 -0.43 | -0.13 0.01 0.03 | 0.00 0.05 | 2.53 2.51", "C1 | -0.86 0.52 0.04 | 0.01 0.17 0.03 | 0.00 0.60 | -0.22 -0.90", "O2 | 1.80 -0.14 1.01 | 0.05 -0.07 -0.07 | 0.00 0.00 | -1.68 -1.69", "O3 | 0.25 -1.48 -1.12 | 0.01 -0.03 -0.02 | 0.00 0.01 | -1.66 -1.67", "Si1 | -1.81 1.53 -1.30 | 0.04 0.00 0.05 | 0.00 0.09 | 3.25 3.23", "O4 | 2.31 0.31 -1.79 | -0.01 0.01 -0.02 | 0.00 0.00 | -1.71 -1.71", "Si2 | -2.66 -0.38 2.01 | 0.08 0.01 -0.03 | 0.00 0.02 | 3.34 3.34", "O5 | -2.68 2.72 -0.69 | 0.01 0.07 -0.09 | 0.00 0.01 | -1.67 -1.68"]}, "curves_in_HSE06": {"columns": "x | Q in u½Å | the cell's energy in eV above its own minimum, of Al_Si–C_O(+1) | of Al_Si–C_O(0). Brackets mark a point that the curve leaves out, as one charge's electrons are changing their state there or before it, and a dash one that wasn't obtained.", "points": ["-1.50 | -2.72 | 2.583 | (6.376)", "-0.71 | -1.28 | 0.596 | 3.292", "-0.34 | -0.62 | 0.139 | 2.082", "0.00 | 0.00 | 0.000 | 1.182", "0.25 | 0.45 | 0.076 | 0.671", "0.50 | 0.91 | 0.305 | 0.300", "0.75 | 1.36 | 0.684 | 0.075", "1.00 | 1.82 | 1.209 | 0.000", "1.34 | 2.44 | 2.149 | 0.141", "1.70 | 3.09 | 3.406 | 0.601", "2.07 | 3.76 | 4.923 | 1.400", "2.46 | 4.47 | 6.696 | 2.599"]}, "host_crystal": {"primitive_cell_Å": ["4.9192 0.0000 0.0000", "-2.4596 4.2602 0.0000", "0.0000 0.0000 5.4160"], "supercell_matrix": [[-2, 1, 0], [-2, -3, 0], [2, 1, 2]], "nearest_image_Å": 13, "means_over_directions_in_r²SCAN": {"optical_permittivity": 2.4, "static_permittivity": 4.5, "mean_longitudinal_optical_phonon_meV": 124}, "masses_of_one_band_and_valley_in_HSE06": {"electron": {"density_of_states": 0.49, "harmonic_mean": 0.49}, "hole": {"density_of_states": 4.2, "harmonic_mean": 3.0}}}, "notes_on_the_results": {"notes_with_values_in_HSE06_unless_they_name_another_method": ["In Al_Si–C_O(+1), Al has left its site.", "This Al_Si–C_O(0) lies 0.31 eV above the lowest that was found at that charge, which is no longer the defect as it's named. The level between the two charges' lowest states is at 3.33 eV from the valence band's edge.", "In Al_Si–C_O(0), Al has left its site.", "A level that involves a strongly relaxed state can depend on the cell. "]}, "run_times": ["HSE06 relaxation and search for lower electronic states in our DFT code, 4 runs (144 atoms): 18 to 31 s each on one H100.", "HSE06 in our DFT code: both charges' relaxations, the points of both curves, and the searches for lower electronic states (144 atoms): 126 s on one H100.", "HSE06 relaxation of the perfect supercell, and band edges in the primitive cell, in our DFT code (144 atoms): 15 s on one H200.", "HSE06 electron–phonon couplings with the band edges in our DFT code (144 atoms): 111 s on one H100.", "DD-r²SCAN in our DFT code: both charges' relaxations, the points of both curves, and the searches for lower electronic states (144 atoms): 281 s on one H100.", "DD-r²SCAN relaxation of the perfect supercell, and band edges in the primitive cell, in our DFT code (144 atoms): 14 s on one H200.", "HISS in our DFT code: both charges' relaxations, the points of both curves, and the searches for lower electronic states (144 atoms): 211 s on one H100.", "HISS relaxation of the perfect supercell, and band edges in the primitive cell, in our DFT code (144 atoms): 24 s on one H200.", "r²SCAN in our DFT code: both charges' relaxations, the points of both curves, and the searches for lower electronic states (144 atoms): 623 s on 32 vCPUs (AMD EPYC 9755).", "r²SCAN relaxation of the perfect supercell, and band edges in the primitive cell, in our DFT code (144 atoms): 10 s on 32 vCPUs (AMD EPYC)."]}